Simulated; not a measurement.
{"formula": "Cs4PbO4", "space_group": "P2_1/c", "property": "refractive index and optical absorption", "method": {"name": "r²SCAN+rVV10 by independent particles, moved to HSE06's gap, without excitons, local fields, phonons or spin–orbit coupling", "program": "dft", "known_error": "In our tests on 54 crystals with direct gaps over 1.2 eV, it missed the refractive index measured below the gap by 3% on average, while Abbe numbers were about a quarter too high, and absorption near the edge was often only half the measured."}, "notes": ["If p, d or f levels of Pb form a band edge, spin–orbit coupling mixes them, which can brighten a weak or forbidden transition, though not one that parity forbids.", "The onsets share the error of HSE06's gap. In our tests on 150 semiconductors to which it gave 1 to 4 eV, HSE06 missed the measured gap by 0.3 eV on average, and was up to about 1 eV too narrow in ionic ones.", "The remaining notes are on the crystal's structure and ground state.", "The gap in r²SCAN+rVV10 is typically 20 to 30% too narrow, by our tests."], "structure": {"cell": {"a": 7.188, "b": 19.762, "c": 7.1, "beta": 112.11}, "sites": [["Cs", "4e", 0.1475, 0.0831, 0.2171], ["Cs", "4e", 0.2033, 0.2167, 0.6779], ["Cs", "4e", 0.2865, 0.0156, 0.7478], ["Cs", "4e", 0.3193, 0.6883, 0.3287], ["Pb", "4e", 0.2432, 0.623, 0.8051], ["O", "4e", 0.0654, 0.6945, 0.5968], ["O", "4e", 0.076, 0.5942, -0.0221], ["O", "4e", 0.2827, 0.5481, 0.6177], ["O", "4e", 0.4894, 0.1666, 0.4999]], "relaxed_in": "r²SCAN+rVV10", "starting_structure": "a measured one from the Crystallography Open Database"}, "values": {"refractive_index_at_long_wavelengths": 1.86, "electronic_permittivity": 3.45, "refractive_index_at_589_nm": 1.92, "refractive_index_at_589_nm_by_polarisation": {"along b": 1.91, "at 22° from a": 1.92, "at 44° from c": 1.93}, "birefringence_at_long_wavelengths": 0.022, "birefringence_at_589_nm": 0.024, "abbe_number": 17, "onset_of_direct_absorption_at_1_per_μm_eV": 3.52, "onset_above_band_gap_eV": 0.25, "onset_of_direct_absorption_at_10_per_μm_eV": 3.89, "direct_absorption_at_589_nm_per_μm": 0, "efficiency_of_an_ideal_solar_cell_0.5_μm_thick_by_direct_absorption_percent": 1.2}, "ground_state": {"method": "r²SCAN+rVV10", "program": "dft", "energy_above_hull_meV_per_atom": 0, "magnetic_order": "none"}, "notes_on_the_results": {"notes": ["Every transition is moved up by 0.99 eV, which makes the least direct gap 3.27 eV, as in HSE06. That is also its band gap.", "The transition across r²SCAN+rVV10's least direct gap, at Γ, is forbidden or nearly so: its Kane energy 2|p|²/m is under 0.01 eV. The first transition at that point whose mean Kane energy is 1 eV or more lies 2.38 eV higher.", "The polarisations' onsets lie close together: their spread, from where one reaches 1 per μm to where all do, is 0.07 eV.", "Up to 10 eV, the mean ε₂, smoothed by 0.1 eV, has peaks of 4.4 at 4.3 eV, 3.7 at 5.9 eV and 2.6 at 8.5 eV."]}, "run_times": {"this_property": ["HSE06 single point with band energies (36 atoms, 9 k-points, bands at 7 k-points): 84 s on 32 vCPUs (Intel Xeon).", "r²SCAN+rVV10 single point with independent-particle optics (36 atoms, 24 k-points, 12-point k-mesh for the optics, 316 bands, k·p interpolation between the k-points): 40 s on 16 vCPUs (AMD EPYC).", "r²SCAN+rVV10 single point with independent-particle optics (36 atoms, 24 k-points, 1 k-point for the optics, 63 empty bands): 69 s on 16 vCPUs (Intel Xeon).", "Together these used 74 vCPU-minutes."]}}